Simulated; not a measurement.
{"formula": "SrIn6Ga2", "space_group": "P4/mmm", "property": "optical response and colour of a metal", "method": {"name": "r²SCAN", "program": "dft", "known_error": "In our tests on 21 metals, its reflectance near 633 nm missed the measured one by 4 percentage points in the median, but by 19 to 28 in copper, TiN and AuAl₂, and in an earlier test by 38 in VN."}, "notes": ["The spectrum is that of independent particles, without local fields or spin–orbit coupling. The free electrons' damping isn't calculated, but taken as 0.1 eV. The transitions between bands are smeared by 0.1 eV, and their lifetimes, which would smooth peaks and dips, are left out.", "A reflectance is a flat surface's at normal incidence, and the colour is that of its mirror reflection in daylight. They and ε are means over polarisations. The film is free-standing and has that mean ε, and the sunlight is AM1.5G. The sphere is far smaller than the wavelength, and a value for a range is a mean over photon energy. The dip is the lowest clear local minimum from 390 to 750 nm, and its place is only rough.", "The lowest plasmon is taken as the first energy at which ε₁ rises through zero with an ε₂ under 2, or under 5 if that zero is sharp. The strongest peak of energy loss can lie far higher. Over 8 eV ε₁ often grazes zero, so the plasmon can be many eV wide, and another zero could have counted. Its energy hasn't been tested against measurement."], "values": {"unscreened_plasma_energy_of_free_electrons_eV": 5.94, "least_unscreened_plasma_energy_over_polarisations_eV": 5.21, "polarisation_of_plasmon_and_onset": "across c", "lowest_plasmon_eV": 11.47, "interband_onset_eV": null, "reflectance_percent": {"450 nm": 76, "550 nm": 79, "633 nm": 80, "650 nm": 80}, "permittivity_at_633_nm": {"ε1": -29, "ε2": 26}, "dip_in_reflectance": {"wavelength_nm": 440, "reflectance_percent": 76}, "interband_ε2": {"0.5 eV": 155, "0.75 eV": 82, "1 eV": 60, "1.25 eV": 53, "1.5 eV": 47, "2 eV": 24, "3 eV": 11, "5 eV": 2.0}, "plasmonic_quality_−ε1/ε2_at_633_nm": 1.1, "colour_CIELAB": {"L*": 91, "a*": 0, "b*": 2, "C*": 2}, "sunlight_absorbed_by_an_opaque_piece_percent": 21, "daylight_through_a_10_nm_film_percent": 14, "width_of_hyperbolic_range_eV": 0.0, "absorption_of_a_small_sphere_in_water_um2_per_um3": {"400 to 700 nm": 8.1, "700 to 1350 nm": 2.2}, "mean_interband_ε2_from_800_to_2500_nm": 72}, "structure": {"cell": {"a": 4.583, "c": 10.963}, "sites": [["Sr", "1a", 0, 0, 0], ["In", "1b", 0, 0, 0.5], ["In", "1d", 0.5, 0.5, 0.5], ["In", "4i", 0, 0.5, 0.2718], ["Ga", "2h", 0.5, 0.5, 0.1134]], "relaxed_in": "r²SCAN", "starting_structure": "a calculated one from the Alexandria database"}, "ground_state": {"method": "r²SCAN", "program": "dft", "energy_above_hull_meV_per_atom": 61, "magnetic_order": "none"}, "notes_on_the_results": {"notes": ["The free electrons' plasma energy is 5.94 eV (6.3 across c and 5.2 along c). The plasmon is given for light polarised across c, where the crystal conducts best. With the transitions between bands, the lowest plasmon lies at 11.47 eV, where that polarisation's ε₁ rises through zero and ε₂, with the free electrons' part, is 0.13.", "For light polarised across c, the ε₂ of the transitions between bands is already over 1 at 0.3 eV, the lowest energy that is looked at, so no onset is given. A clear window, in which it stays under 1 just above the plasmon, is looked for only where the plasmon lies under 5 eV.", "At 633 nm, depending on the polarisation, it reflects 78% across c and 83% along c, a contrast of 5 points.", "The absorption of a small sphere of it in water has no strong, clear peak between 0.5 and 5 eV, but rises to 121 μm² per μm³ by 5 eV. The sphere's plasmon needs ε₁ near −3.5 and a small ε₂."]}, "run_times": {"this_property": ["r²SCAN single point with independent-particle optics (9 atoms, 256 k-points, 128-point k-mesh for the optics, 129 bands, k·p interpolation between the k-points): 1.9 min on 4 vCPUs (AMD EPYC)."]}}